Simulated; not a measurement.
{"formula": "Ba2LaMnSe5", "space_group": "Cmc2_1", "property": "magnetic ground state among collinear orders", "method": {"name": "r²SCAN+rVV10", "program": "dft", "known_error": "On insulators without a U in our tests, it told rightly whether a magnet has a net moment or is an antiferromagnet in 124 of 135, missed measured ordered moments by 0.4 μB on average, and gave an order to 9 of 22 that really have none. Its competing phases and elements may have used any of our builds. Put on one zero, their energies agreed within 0.13 meV per atom in nine of ten, but about one magnetic run in fifty ended in another state."}, "notes": ["The moments are spins alone, and a site's is that within a sphere whose radius is about 0.4 of its atom's shortest bond.", "A label such as Se2 counts that element's sites, in the structure's order."], "caution": "Some of these results are doubtful; see the notes after them.", "structure": {"cell": {"a": 4.439, "b": 18.279, "c": 13.361}, "sites": [["Ba", "4a", 0, 0.1188, 0], ["Ba", "4a", 0, 0.1277, 0.3445], ["La", "4a", 0, 0.1899, 0.6576], ["Mn", "4a", 0, 0.4554, 0.2596], ["Se", "4a", 0, 0.0211, 0.6787], ["Se", "4a", 0, 0.3076, 0.0099], ["Se", "4a", 0, 0.3252, 0.3172], ["Se", "4a", 0, 0.3462, 0.6725], ["Se", "4a", 0, 0.4942, 0.9238]], "relaxed_in": "r²SCAN+rVV10", "starting_structure": "a calculated one from the Alexandria database"}, "values": {"magnetic_order": "antiferromagnetic", "kind_of_order_is_decided_in_this_method": true, "net_moment_μB_per_formula_unit": 0.0, "site_moments_μB": {"Mn": [3.82, -3.82], "Se2": [0.06, -0.06], "Se5": [0.14, -0.14]}, "list_of_orders": [{"order": "parallel spins", "energy_meV_per_magnetic_atom": 0}, {"order": "spins opposed in none of the Mn–Mn pairs at 4.40 Å, none at 6.90 Å and all at 9.55 Å", "energy_meV_per_magnetic_atom": 9.9}, {"order": "spins opposed in none of the Mn–Mn pairs at 4.40 Å, half at 6.90 Å and none at 9.55 Å", "energy_meV_per_magnetic_atom": 11.8}, {"order": "spins opposed in none of the Mn–Mn pairs at 4.40 Å, 1/4 at 6.90 Å and all at 9.55 Å", "energy_meV_per_magnetic_atom": 13.9}, {"order": "the ground state's order (spins opposed in all of the Mn–Mn pairs at 4.40 Å, all at 6.90 Å and half at 9.55 Å)", "energy_meV_per_magnetic_atom": 15.4}]}, "ground_state": {"method": "r²SCAN+rVV10", "program": "dft", "energy_above_hull_meV_per_atom": 76}, "notes_on_the_results": {"notes": ["By their coarse meshes of k-points, the list's energies can be several meV off.", "Spins are opposed in all of the Mn–Mn pairs at 4.44 Å. The spins form alternating (112) layers, 3.6 Å apart.", "This is the lowest state found from ten collinear starts. The list's distances and energies, per Mn, are from rougher runs with fewer k-points, on the structure relaxed from parallel spins. With the two compared states relaxed and with the full k-points, this state lies 4.0 meV per Mn below parallel spins. The list leaves out further states, from +17.3 up.", "This order ends lower than in the list, after a relaxation that strains the crystal by up to 1.6% and shifts atoms by up to 0.12 Å.", "Calculated moments can open a gap as narrow as this crystal's in one that is really a metal, as r²SCAN's do in TaSe₂, though a real gap may also be wider."]}}